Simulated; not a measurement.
{"formula": "Cs2RbP2", "space_group": "C2/c", "property": "magnetic ground state among collinear orders", "method": {"name": "r²SCAN+rVV10", "program": "dft", "known_error": "On metals with no moment on V to Ni or in an f shell in our tests, it told rightly whether a magnet has a net moment or is an antiferromagnet in 4 of 7, gave moments to 7 of 18 that have no magnetic order, and made weak magnets' moments several times too large. Its competing phases and elements may have used any of our builds. Put on one zero, their energies agreed within 0.13 meV per atom in nine of ten, but about one magnetic run in fifty ended in another state."}, "notes": ["The moments are spins alone, and a site's is that within a sphere whose radius is about 0.4 of its atom's shortest bond."], "caution": "Some of these results are doubtful; see the notes after them.", "structure": {"cell": {"a": 11.853, "b": 6.54, "c": 9.918, "beta": 105.46}, "sites": [["Cs", "8f", 0.152, 0.1832, 0.1433], ["Rb", "4e", 0, 0.6531, 0.25], ["P", "8f", 0.1656, 0.3136, 0.4967]], "relaxed_in": "r²SCAN+rVV10", "starting_structure": "a calculated one from the Alexandria database"}, "values": {"magnetic_order": "ferromagnetic", "kind_of_order_is_decided_in_this_method": false, "net_moment_μB_per_formula_unit": 1.0, "magnetisation_T": 0.063, "site_moments_μB": {"Cs": 0.03, "P": 0.15}, "spin_polarisation_at_fermi_level_percent": -100, "whole_band_gap_of_the_insulating_spin_eV": 0.94, "list_of_orders": [{"order": "parallel spins", "energy_meV_per_magnetic_atom": 0}, {"order": "no moments", "energy_meV_per_magnetic_atom": 71}]}, "ground_state": {"method": "r²SCAN+rVV10", "program": "dft", "energy_above_hull_meV_per_atom": 49}, "notes_on_the_results": {"notes": ["By their coarse meshes of k-points, the list's energies can be several meV off.", "The polarisation is averaged over about 0.1 eV, and is negative since it favours the minority spin.", "The crystal's relaxation moved far from the starting structure.", "The magnetic order is undecided, since a rougher run with opposed spins, which are slight within the atomic spheres, ended near or below parallel spins and wasn't followed up. The values are for the lowest of the other states. DFT often gives a metal weak moments that the real one lacks, so this one's may not be real.", "No state is clearly lower than this one, of those found from seven collinear starts. The list's distances and energies, per P, are from rougher runs with fewer k-points, on the structure relaxed from parallel spins. With the two compared states relaxed and with the full k-points, the best other state lies 46 meV per P higher. Most of the moment lies outside the spheres of the atoms that count as magnetic, so these energies aren't couplings between those atoms' spins. One rougher run, whose opposed spins are slight within the atomic spheres, ended 0.6 meV per P above parallel spins, and isn't counted among the other states. So parallel spins may lead by less or not at all.", "It is a half-metal, with its gap in the majority spin.", "The ground state's bands, in r²SCAN+rVV10, touch or overlap only slightly, and that functional can close a real gap."]}}